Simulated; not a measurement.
{"formula": "TaSe2", "space_group": "R3m", "property": "Raman spectrum", "method": {"name": "harmonic modes at Γ, from force constants by displacements in r²SCAN+rVV10", "program": "The DFT code, with our own scripts for the modes and their symmetries", "known_error": "In our tests on 8 metals, half of 23 measured Raman lines were met within 2.1%, but three were 13 to 15% off."}, "notes": ["Only a few kinds of bond are examined in naming a mode's motion, so it may also stretch others.", "The lines' areas aren't calculated.", "The magnetic order has less symmetry than the atoms, and the modes are averaged over its domains, so any splitting that it causes is left out.", "Scattering by magnons is left out.", "The k-points can move a metal's low modes far: in our tests a denser mesh raised one by half in one metal, and made a large imaginary one real in another.", "The values leave out spin–orbit coupling."], "caution": "Some of these results are doubtful; see the notes after them.", "structure": {"cell": {"a": 3.469, "c": 38.142}, "sites": [["Ta", "3a", 0, 0, 0], ["Ta", "3a", 0, 0, 0.1662], ["Se", "3a", 0, 0, 0.2903], ["Se", "3a", 0, 0, 0.4561], ["Se", "3a", 0, 0, 0.543], ["Se", "3a", 0, 0, 0.7097]], "relaxed_in": "r²SCAN+rVV10", "starting_structure": "a calculated one from the Materials Project"}, "values": {"lines_allowed_by_symmetry": 10, "strongest_line_cm-1": null, "strongest_line_percent_of_area": null, "strongest_line_efficiency_1e-9_per_cm_per_sr": null, "total_efficiency_1e-9_per_cm_per_sr": null, "lines": [{"frequency_cm-1": 22, "symmetry": "E", "kinetic_energy_and_motion": "Ta 54%, Se 46%"}, {"frequency_cm-1": 40, "symmetry": "A1", "kinetic_energy_and_motion": "Ta 56%, Se 44%"}, {"frequency_cm-1": 141, "symmetry": "E", "kinetic_energy_and_motion": "Se 100%"}, {"frequency_cm-1": 149, "symmetry": "E", "kinetic_energy_and_motion": "Se 54%, Ta 46%; stretches Ta–Se"}, {"frequency_cm-1": 159, "symmetry": "E", "kinetic_energy_and_motion": "Se 100%"}, {"frequency_cm-1": 209, "symmetry": "E", "kinetic_energy_and_motion": "Se 54%, Ta 46%; stretches Ta–Se"}, {"frequency_cm-1": 227, "symmetry": "A1", "kinetic_energy_and_motion": "Se 100%"}, {"frequency_cm-1": 235, "symmetry": "A1", "kinetic_energy_and_motion": "Se 100%"}, {"frequency_cm-1": 262, "symmetry": "A1", "kinetic_energy_and_motion": "Se 54%, Ta 46%; stretches Ta–Se"}, {"frequency_cm-1": 272, "symmetry": "A1", "kinetic_energy_and_motion": "Se 56%, Ta 44%; stretches Ta–Se"}], "optical_modes_by_where_symmetry_allows_them": {"Raman and infrared": "5A1 + 5E"}}, "ground_state": {"method": "r²SCAN+rVV10", "program": "dft", "energy_above_hull_meV_per_atom": 9, "magnetic_order": "ferromagnetic", "kind_of_order_is_decided_in_this_method": false}, "notes_on_the_results": {"notes": ["In r²SCAN+rVV10 the crystal has no gap, so any laser would be in resonance.", "A separate calculation of its harmonic spectrum, by frozen waves, found no imaginary mode at its own wavevectors.", "The remaining notes are on the crystal's structure and ground state.", "The crystal lies 9 meV per atom above another structure of this formula, a measured one (COD 2310532) in space group P6_3/mmc.", "The magnetic order is undecided, since a rougher run with opposed spins, which are slight within the atomic spheres, ended near or below parallel spins and wasn't followed up. DFT often gives a metal weak moments that the real one lacks, so this one's may not be real.", "The ground state leaves out spin–orbit coupling, which is strong on Ta, and can change or remove the moments, and with them the order and any gap."]}, "run_times": {"this_property": ["r²SCAN+rVV10 finite-difference Γ-point phonons with their ground state (6 atoms, 720 k-points, spin-polarised): 19 min on 16 vCPUs (AMD EPYC)."]}}